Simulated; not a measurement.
{"formula": "Ag2ZnSeBr2", "space_group": "Cmc2_1", "property": "effective masses", "method": {"name": "r²SCAN+rVV10 without spin–orbit coupling or phonons, as the bare bands' conductivity masses, averaged over each edge's carriers at 300 K", "program": "The DFT code and BoltzTraP2 26.3.1", "known_error": "In our tests against HSE06 with spin–orbit coupling, r²SCAN's mean masses were 8% off for the electrons of 12 semiconductors and 13% off for the holes of nine, which were mostly too light."}, "notes": ["A carrier's mass is the harmonic mean over directions.", "The distance to the next band is the least at one k-point, among the states within 0.1 eV of the edge.", "The remaining notes are on the crystal's structure and ground state.", "r²SCAN+rVV10 puts Cu's and Ag's filled d levels too high, so such a compound's gap is typically 1 to 2 eV too narrow, and can close."], "values": {"electron_mass_mₑ": 0.22, "electron_masses_by_direction_mₑ": {"along c": 0.18, "along b": 0.22, "along a": 0.26}, "electron_density_of_states_mass_mₑ": 0.21, "effective_density_of_conduction_states_at_300_K_per_cm3": 2.4e+18, "conduction_bottom_at": "Γ", "distance_to_the_next_conduction_band_eV": 1.9, "hole_mass_mₑ": 1.3, "hole_masses_by_direction_mₑ": {"along a": 0.67, "along c": 1.9, "along b": 4.6}, "hole_density_of_states_mass_mₑ": 1.6, "effective_density_of_valence_states_at_300_K_per_cm3": 5.1e+19, "valence_top_at": "Γ", "distance_to_the_next_valence_band_eV": 0.1}, "structure": {"cell": {"a": 12.058, "b": 7.569, "c": 6.967}, "sites": [["Ag", "8b", 0.1272, 0.1728, 0], ["Zn", "4a", 0, 0.3469, 0.5268], ["Se", "4a", 0, 0.3775, 0.1869], ["Br", "8b", 0.1636, 0.1651, 0.6187]], "relaxed_in": "r²SCAN+rVV10", "starting_structure": "a calculated one from the Alexandria database"}, "ground_state": {"method": "r²SCAN+rVV10", "program": "dft", "energy_above_hull_meV_per_atom": 65, "magnetic_order": "none"}, "run_times": {"this_property": ["r²SCAN+rVV10 single point with band energies, 6 runs (12 atoms, 36 k-points): from 10 s (bands at 39 k-points) to 1.8 min (bands at 320 k-points) on 16 vCPUs (Intel Xeon), summing to 3.9 min.", "BoltzTraP2, band interpolation and Boltzmann transport (12 atoms, 5 bands, 479 irreducible k-points): 12 s on 4 vCPUs (Intel Xeon).", "Together these used 63 vCPU-minutes."]}}